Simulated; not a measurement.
{"formula": "CsTlPb2Cl6", "space_group": "Amm2", "property": "refractive index and optical absorption", "method": {"name": "r²SCAN with spin–orbit coupling, by independent particles, with the shift that would give HSE06's gap without the coupling, and without excitons, local fields or phonons", "program": "dft", "known_error": "In our tests it missed 15 measured gaps of compounds of Tl, Pb or Bi by 0.4 eV on average, mostly too low, and eight refractive indices were 4% too high."}, "notes": ["Each transition is smeared by 0.1 eV, which limits how well an onset is placed.", "If this is a halide perovskite, its gap with the coupling is far too narrow: in our tests by 0.5 eV with germanium, and in static cubic cells by 1.1 to 2.1 with tin and 1.5 with lead.", "The remaining notes are on the crystal's structure and ground state.", "Without spin–orbit coupling, the gap in r²SCAN+rVV10 of a halide of Tl or Pb is typically about 10% too narrow.", "With spin–orbit coupling a gap in r²SCAN+rVV10 is usually too narrow, so it needn't be nearer the real one than the gap without."], "caution": "The crystal's structure or ground state is in some doubt; see the notes after the results.", "structure": {"cell": {"a": 5.67, "b": 10.913, "c": 10.903}, "sites": [["Cs", "2a", 0, 0, 0], ["Tl", "2a", 0, 0, 0.4397], ["Pb", "4e", 0.5, 0.2436, 0.727], ["Cl", "2b", 0.5, 0, 0.2895], ["Cl", "2b", 0.5, 0, 0.6338], ["Cl", "4d", 0, 0.2277, 0.2496], ["Cl", "4e", 0.5, 0.1795, 0.979]], "relaxed_in": "r²SCAN+rVV10", "starting_structure": "a calculated one, made by putting other elements into a structure from the Materials Project or the Crystallography Open Database and relaxing it with the learned potential PET-OMat"}, "values": {"refractive_index_at_long_wavelengths": 2.01, "electronic_permittivity": 4.05, "refractive_index_at_589_nm": 2.16, "refractive_index_at_589_nm_by_polarisation": {"along a": 2.2, "along b": 2.11, "along c": 2.17}, "birefringence_at_long_wavelengths": 0.049, "birefringence_at_589_nm": 0.085, "abbe_number": null, "onset_of_direct_absorption_at_1_per_μm_eV": 2.26, "onset_above_band_gap_eV": 0.09, "onset_of_direct_absorption_at_10_per_μm_eV": 3.45, "direct_absorption_at_589_nm_per_μm": 0, "efficiency_of_an_ideal_solar_cell_0.5_μm_thick_by_direct_absorption_percent": 15.7}, "ground_state": {"method": "r²SCAN+rVV10", "program": "dft", "energy_above_hull_meV_per_atom": 53, "magnetic_order": "none"}, "notes_on_the_results": {"notes": ["Every transition is moved up by 0.36 eV, which without the coupling would make the least direct gap 3.21 eV, as in HSE06. The coupling narrows r²SCAN's least direct gap by 1.03 eV, to 1.82 eV, which the shift makes 2.18 eV. It narrows r²SCAN's band gap by 1.04 eV, and the same change turns the 3.21 eV in HSE06 into 2.17 eV.", "The polarisations' onsets lie close together: their spread, from where one reaches 1 per μm to where all do, is 0.05 eV.", "Up to 9 eV, the mean ε₂, smoothed by 0.1 eV, has peaks of 5.0 at 5.3 eV and 4.0 at 7.0 eV.", "The mean index rises by 0.1187 from 656 to 486 nm, for an Abbe number of 9.8, which doesn't count, since the crystal absorbs at or near those wavelengths.", "Sunlight (AM1.5G) offers 11.1 mA/cm² above the band gap of 2.17 eV, of which a film 500 nm thick on a mirror, with no reflection at its front, absorbs 9.1. With only the radiative loss of a perfect absorber with that gap, a film's efficiency would be 15.7%.", "Without the coupling, by the same functional and shift, absorption would reach 1 per μm at 3.30 eV, which is 0.09 eV above its band gap of 3.21 eV; the spread between polarisations would be 0.35 eV; the index at 589 nm would be 2.04; the Abbe number would be 15.3; a film's efficiency would be 2.2%.", "The remaining notes are on the crystal's structure and ground state.", "The crystal's relaxation moved far from the starting structure."]}, "run_times": {"this_property": ["r²SCAN single point, 2 runs (10 atoms): 13 s (36 k-points) and 22 s (128 k-points) on 4 vCPUs (Intel Xeon).", "r²SCAN single point with band energies, 3 runs (10 atoms, 36 k-points): from 13 s (bands at 7 k-points) to 36 s (bands at 53 k-points) on 4 vCPUs (Intel Xeon), summing to 84 s.", "HSE06 single point with band energies (10 atoms, 36 k-points, bands at 5 k-points): 36 s on 16 vCPUs (Intel Xeon Platinum 8488C).", "r²SCAN+SOC single point with band energies (10 atoms, 36 k-points, with a search for the band edges over many further k-points): 14 s on 16 vCPUs (Intel Xeon).", "r²SCAN+SOC single point with independent-particle optics (10 atoms, 64 k-points, 1,728-point k-mesh for the optics, 210 bands): 7.7 min on 16 vCPUs (Intel Xeon).", "r²SCAN single point with independent-particle optics (10 atoms, 64 k-points, 1,728-point k-mesh for the optics, 105 bands): 85 s on 16 vCPUs (Intel Xeon).", "r²SCAN single point with independent-particle optics (10 atoms, 48 k-points, 12-point k-mesh for the optics, 105 bands, k·p interpolation between the k-points): 54 s on 4 vCPUs (Intel Xeon).", "Together these used 2.8 vCPU-hours."]}}